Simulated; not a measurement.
{"material": "amorphous Hf₀.₇Si₀.₃O₁.₄₅N₀.₃₆ on 4H-SiC", "family": "amorphous insulators on GaN and silicon carbide", "design": {"channel": "4H-SiC", "host": "Hf", "guest": "Si", "share": 0.3, "nitrogen": 0.2}, "what": "one periodic stack of amorphous Hf₀.₇Si₀.₃O₁.₄₅N₀.₃₆ and 4H-SiC(0001), with two interfaces", "formula": "Hf26C120H24N16O62Si131", "method": "Quenched from the melt with the learned potential PET-MAD, and partly relaxed in r²SCAN with the channel's inner planes held. The barriers use this stack's line-up, HSE06 edges for the channel, and dielectric-dependent PBE0 edges for the vibrating glass. The channel is two mirrored halves, whose backs are capped with hydrogen and face each other across a gap.", "check_against_measurements": {"summary": "Barriers for holes were compared with 18 photoemission values from three groups, mostly of simple oxides on GaN. A change of insulator within one group's values was 0.63 eV off, against 1.03 eV for predicting no change, but among the metal oxides alone it was hardly better than predicting no change. Barriers for electrons failed the same check (1.6 eV off, no better than no change), and oxynitrides, the interface's own dipole and the other properties are unchecked.", "properties": {"barrier for holes": {"bar": "missed, with an error in a change of 0.63 eV, where 0.5 was allowed and predicting no change gives 1.03", "least_change_taken_as_resolved": "0.65 eV"}}, "failed": {"barrier for electrons": "an error in a change of 1.63 eV, against a bar of 0.50 and 1.60 for predicting no change"}}, "known_limit": "Against 12 measured cases on GaN and SiC, ten of this method's conduction edges were within about 0.8 eV, as often high as low. MgO's was about 3 eV too low, and that of an oxide of Al and Ti 1.5 eV too high. So a change in the barrier for electrons between insulators was no better than predicting none.", "caveats": ["By our own rule, a cell is partly crystallised if its cations' strongest Bragg peak is over half a perfect crystal's. Glassy ones have 0.15 to 0.4 of it, and some lie between.", "The hybrid's gaps of these glasses can miss those of real films by about 2 eV either way. Silica's is 9.9 eV against a measured 8.9 (Afanas'ev and Stesmans, 2000), and MgO's barriers on GaN are 2.3 eV for holes and 0.1 for electrons, against a measured 1.2 and 2.8 (Supardan and colleagues, 2019)."], "against_photoemission": "This very pair wasn't compared. In the check's HfO₂ on 4H-SiC, the insulator's conduction edge over the channel's valence edge is 0.23 eV above one group's measured value, and the barrier for holes is 0.57 eV above one group's measured value. Nitrogen moves the valence edge, and this design may miss by another amount.", "quench_ps": 13.8, "partly_crystallised": false, "strongest_bragg_peak_of_the_cations": 0.305, "barriers_ev": {"electrons": 0.613, "holes": 1.523}, "r2scan_gap_at_one_k_point_ev": 2.736, "largest_force_left_ev_angstrom": 0.054, "structure_from_learned_potential": {"lattice_angstrom": [[9.228, 5.328, 0.0], [-9.228, 5.328, 0.0], [0.0, 0.0, 45.452]], "sites_fractional": [["Si", 0.999, 0.5001, 0.6029], ["Si", 0.1667, 0.8313, 0.6035], ["Si", 0.999, 0.9994, 0.6028], ["Si", 0.1645, 0.333, 0.6017], ["Si", 0.3345, 0.6683, 0.6037], ["Si", 0.3353, 0.1665, 0.603], ["Si", 0.5023, 0.5017, 0.6014], ["Si", 0.6673, 0.8334, 0.6031], ["Si", 0.5004, 0.9991, 0.6039], ["Si", 0.667, 0.3334, 0.6024], ["Si", 0.8321, 0.6657, 0.6044], ["Si", 0.8313, 0.1651, 0.6017], ["C", 0.1672, 0.6667, 0.5894], ["C", 0.3332, 0.9981, 0.5898], ["C", 0.1666, 0.1658, 0.5894], ["C", 0.3324, 0.5006, 0.5893], ["C", 0.5009, 0.834, 0.5897], ["C", 0.5001, 0.3329, 0.5885], ["C", 0.6684, 0.668, 0.589], ["C", 0.834, 0.9993, 0.5888], ["C", 0.6648, 0.165, 0.589], ["C", 0.8329, 0.5005, 0.5893], ["C", 0.0009, 0.8334, 0.59], ["C", 0.9988, 0.3335, 0.5889], ["Si", 0.1668, 0.667, 0.5478], ["Si", 0.3332, 0.9994, 0.5479], ["Si", 0.1666, 0.1663, 0.5476], ["Si", 0.333, 0.5004, 0.5475], ["Si", 0.5002, 0.8336, 0.5479], ["Si", 0.5001, 0.3332, 0.5474], ["Si", 0.6674, 0.6671, 0.5476], ["Si", 0.8335, 0.9995, 0.5474], ["Si", 0.6659, 0.166, 0.5475], ["Si", 0.8331, 0.5003, 0.5478], ["Si", 0.0002, 0.8333, 0.5479], ["Si", 0.9998, 0.3336, 0.5474], ["C", 0.1667, 0.5, 0.5338], ["C", 0.3333, 0.8333, 0.5338], ["C", 0.1667, 1.0, 0.5338], ["C", 0.3333, 0.3333, 0.5338], ["C", 0.5, 0.6667, 0.5338], ["C", 0.5, 0.1667, 0.5338], ["C", 0.6667, 0.5, 0.5338], ["C", 0.8333, 0.8333, 0.5338], ["C", 0.6667, 1.0, 0.5338], ["C", 0.8333, 0.3333, 0.5338], ["C", 0.0, 0.6667, 0.5338], ["C", 0.0, 0.1667, 0.5338], ["Si", 0.1667, 0.5, 0.4921], ["Si", 0.3333, 0.8333, 0.4921], ["Si", 0.1667, 1.0, 0.4921], ["Si", 0.3333, 0.3333, 0.4921], ["Si", 0.5, 0.6667, 0.4921], ["Si", 0.5, 0.1667, 0.4921], ["Si", 0.6667, 0.5, 0.4921], ["Si", 0.8333, 0.8333, 0.4921], ["Si", 0.6667, 1.0, 0.4921], ["Si", 0.8333, 0.3333, 0.4921], ["Si", 0.0, 0.6667, 0.4921], ["Si", 0.0, 0.1667, 0.4921], ["C", 0.1667, 0.6667, 0.4783], ["C", 0.3333, 0.0, 0.4783], ["C", 0.1667, 0.1667, 0.4783], ["C", 0.3333, 0.5, 0.4783], ["C", 0.5, 0.8333, 0.4783], ["C", 0.5, 0.3333, 0.4783], ["C", 0.6667, 0.6667, 0.4783], ["C", 0.8333, 0.0, 0.4783], ["C", 0.6667, 0.1667, 0.4783], ["C", 0.8333, 0.5, 0.4783], ["C", 0.0, 0.8333, 0.4783], ["C", 0.0, 0.3333, 0.4783], ["Si", 0.1667, 0.6667, 0.4367], ["Si", 0.3333, 0.0, 0.4367], ["Si", 0.1667, 0.1667, 0.4367], ["Si", 0.3333, 0.5, 0.4367], ["Si", 0.5, 0.8333, 0.4367], ["Si", 0.5, 0.3333, 0.4367], ["Si", 0.6667, 0.6667, 0.4367], ["Si", 0.8333, 0.0, 0.4367], ["Si", 0.6667, 0.1667, 0.4367], ["Si", 0.8333, 0.5, 0.4367], ["Si", 0.0, 0.8333, 0.4367], ["Si", 0.0, 0.3333, 0.4367], ["C", 1.0, 0.5, 0.423], ["C", 0.1667, 0.8333, 0.423], ["C", 0.0, 0.0, 0.423], ["C", 0.1667, 0.3333, 0.423], ["C", 0.3333, 0.6667, 0.423], ["C", 0.3333, 0.1667, 0.423], ["C", 0.5, 0.5, 0.423], ["C", 0.6667, 0.8333, 0.423], ["C", 0.5, 1.0, 0.423], ["C", 0.6667, 0.3333, 0.423], ["C", 0.8333, 0.6667, 0.423], ["C", 0.8333, 0.1667, 0.423], ["Si", 1.0, 0.5, 0.3813], ["Si", 0.1667, 0.8333, 0.3813], ["Si", 0.0, 0.0, 0.3813], ["Si", 0.1667, 0.3333, 0.3813], ["Si", 0.3333, 0.6667, 0.3813], ["Si", 0.3333, 0.1667, 0.3813], ["Si", 0.5, 0.5, 0.3813], ["Si", 0.6667, 0.8333, 0.3813], ["Si", 0.5, 1.0, 0.3813], ["Si", 0.6667, 0.3333, 0.3813], ["Si", 0.8333, 0.6667, 0.3813], ["Si", 0.8333, 0.1667, 0.3813], ["C", 0.1667, 0.6667, 0.3675], ["C", 0.3333, 0.0, 0.3675], ["C", 0.1667, 0.1667, 0.3675], ["C", 0.3333, 0.5, 0.3675], ["C", 0.5, 0.8333, 0.3675], ["C", 0.5, 0.3333, 0.3675], ["C", 0.6667, 0.6667, 0.3675], ["C", 0.8333, 0.0, 0.3675], ["C", 0.6667, 0.1667, 0.3675], ["C", 0.8333, 0.5, 0.3675], ["C", 0.0, 0.8333, 0.3675], ["C", 0.0, 0.3333, 0.3675], ["H", 0.1667, 0.6667, 0.3439], ["H", 0.3333, 0.0, 0.3439], ["H", 0.1667, 0.1667, 0.3439], ["H", 0.3333, 0.5, 0.3439], ["H", 0.5, 0.8333, 0.3439], ["H", 0.5, 0.3333, 0.3439], ["H", 0.6667, 0.6667, 0.3439], ["H", 0.8333, 0.0, 0.3439], ["H", 0.6667, 0.1667, 0.3439], ["H", 0.8333, 0.5, 0.3439], ["H", 0.0, 0.8333, 0.3439], ["H", 0.0, 0.3333, 0.3439], ["Si", 0.0011, 0.5081, 0.9999], ["Si", 0.1743, 0.8405, 0.0009], ["Si", 0.0007, 0.0054, 0.9978], ["Si", 0.1664, 0.3383, 0.9991], ["Si", 0.3292, 0.6701, 0.9987], ["Si", 0.3345, 0.1723, 0.0002], ["Si", 0.5, 0.5052, 0.0004], ["Si", 0.6699, 0.8339, 0.0002], ["Si", 0.5092, 0.0047, 0.0003], ["Si", 0.6629, 0.3396, 0.0015], ["Si", 0.8361, 0.6708, 0.0028], ["Si", 0.8312, 0.1822, 0.9968], ["C", 0.1674, 0.6715, 0.0143], ["C", 0.3402, 0.0062, 0.0134], ["C", 0.1651, 0.1699, 0.013], ["C", 0.3324, 0.5053, 0.0128], ["C", 0.5002, 0.8328, 0.0131], ["C", 0.497, 0.338, 0.0149], ["C", 0.6681, 0.6689, 0.0151], ["C", 0.8346, 0.0099, 0.0112], ["C", 0.6678, 0.1737, 0.0141], ["C", 0.8343, 0.5029, 0.0148], ["C", 0.005, 0.8413, 0.0133], ["C", 0.0, 0.3396, 0.0126], ["Si", 0.1668, 0.6672, 0.0556], ["Si", 0.3349, 0.0012, 0.0553], ["Si", 0.1659, 0.167, 0.0549], ["Si", 0.333, 0.5011, 0.055], ["Si", 0.4995, 0.8325, 0.0551], ["Si", 0.4992, 0.334, 0.0558], ["Si", 0.6665, 0.6667, 0.056], ["Si", 0.834, 0.0028, 0.0543], ["Si", 0.6672, 0.1677, 0.0554], ["Si", 0.8337, 0.5002, 0.0559], ["Si", 0.0012, 0.8354, 0.0553], ["Si", 0.9994, 0.3338, 0.0548], ["C", 0.1667, 0.5, 0.0691], ["C", 0.3333, 0.8333, 0.0691], ["C", 0.1667, 1.0, 0.0691], ["C", 0.3333, 0.3333, 0.0691], ["C", 0.5, 0.6667, 0.0691], ["C", 0.5, 0.1667, 0.0691], ["C", 0.6667, 0.5, 0.0691], ["C", 0.8333, 0.8333, 0.0691], ["C", 0.6667, 1.0, 0.0691], ["C", 0.8333, 0.3333, 0.0691], ["C", 0.0, 0.6667, 0.0691], ["C", 0.0, 0.1667, 0.0691], ["Si", 0.1667, 0.5, 0.1108], ["Si", 0.3333, 0.8333, 0.1108], ["Si", 0.1667, 1.0, 0.1108], ["Si", 0.3333, 0.3333, 0.1108], ["Si", 0.5, 0.6667, 0.1108], ["Si", 0.5, 0.1667, 0.1108], ["Si", 0.6667, 0.5, 0.1108], ["Si", 0.8333, 0.8333, 0.1108], ["Si", 0.6667, 1.0, 0.1108], ["Si", 0.8333, 0.3333, 0.1108], ["Si", 0.0, 0.6667, 0.1108], ["Si", 0.0, 0.1667, 0.1108], ["C", 0.1667, 0.6667, 0.1247], ["C", 0.3333, 0.0, 0.1247], ["C", 0.1667, 0.1667, 0.1247], ["C", 0.3333, 0.5, 0.1247], ["C", 0.5, 0.8333, 0.1247], ["C", 0.5, 0.3333, 0.1247], ["C", 0.6667, 0.6667, 0.1247], ["C", 0.8333, 0.0, 0.1247], ["C", 0.6667, 0.1667, 0.1247], ["C", 0.8333, 0.5, 0.1247], ["C", 0.0, 0.8333, 0.1247], ["C", 0.0, 0.3333, 0.1247], ["Si", 0.1667, 0.6667, 0.1662], ["Si", 0.3333, 0.0, 0.1662], ["Si", 0.1667, 0.1667, 0.1662], ["Si", 0.3333, 0.5, 0.1662], ["Si", 0.5, 0.8333, 0.1662], ["Si", 0.5, 0.3333, 0.1662], ["Si", 0.6667, 0.6667, 0.1662], ["Si", 0.8333, 0.0, 0.1662], ["Si", 0.6667, 0.1667, 0.1662], ["Si", 0.8333, 0.5, 0.1662], ["Si", 0.0, 0.8333, 0.1662], ["Si", 0.0, 0.3333, 0.1662], ["C", 1.0, 0.5, 0.1799], ["C", 0.1667, 0.8333, 0.1799], ["C", 0.0, 0.0, 0.1799], ["C", 0.1667, 0.3333, 0.1799], ["C", 0.3333, 0.6667, 0.1799], ["C", 0.3333, 0.1667, 0.1799], ["C", 0.5, 0.5, 0.1799], ["C", 0.6667, 0.8333, 0.1799], ["C", 0.5, 1.0, 0.1799], ["C", 0.6667, 0.3333, 0.1799], ["C", 0.8333, 0.6667, 0.1799], ["C", 0.8333, 0.1667, 0.1799], ["Si", 1.0, 0.5, 0.2216], ["Si", 0.1667, 0.8333, 0.2216], ["Si", 0.0, 0.0, 0.2216], ["Si", 0.1667, 0.3333, 0.2216], ["Si", 0.3333, 0.6667, 0.2216], ["Si", 0.3333, 0.1667, 0.2216], ["Si", 0.5, 0.5, 0.2216], ["Si", 0.6667, 0.8333, 0.2216], ["Si", 0.5, 1.0, 0.2216], ["Si", 0.6667, 0.3333, 0.2216], ["Si", 0.8333, 0.6667, 0.2216], ["Si", 0.8333, 0.1667, 0.2216], ["C", 0.1667, 0.6667, 0.2355], ["C", 0.3333, 0.0, 0.2355], ["C", 0.1667, 0.1667, 0.2355], ["C", 0.3333, 0.5, 0.2355], ["C", 0.5, 0.8333, 0.2355], ["C", 0.5, 0.3333, 0.2355], ["C", 0.6667, 0.6667, 0.2355], ["C", 0.8333, 0.0, 0.2355], ["C", 0.6667, 0.1667, 0.2355], ["C", 0.8333, 0.5, 0.2355], ["C", 0.0, 0.8333, 0.2355], ["C", 0.0, 0.3333, 0.2355], ["H", 0.1667, 0.6667, 0.259], ["H", 0.3333, 0.0, 0.259], ["H", 0.1667, 0.1667, 0.259], ["H", 0.3333, 0.5, 0.259], ["H", 0.5, 0.8333, 0.259], ["H", 0.5, 0.3333, 0.259], ["H", 0.6667, 0.6667, 0.259], ["H", 0.8333, 0.0, 0.259], ["H", 0.6667, 0.1667, 0.259], ["H", 0.8333, 0.5, 0.259], ["H", 0.0, 0.8333, 0.259], ["H", 0.0, 0.3333, 0.259], ["O", 0.7761, 0.6708, 0.9171], ["Si", 0.347, 0.6873, 0.8696], ["Hf", 0.1705, 0.0005, 0.6695], ["O", 0.2787, 0.5813, 0.8408], ["Hf", 0.4946, 0.6508, 0.7193], ["O", 0.8223, 0.8553, 0.8672], ["O", 0.4185, 0.8644, 0.921], ["O", 0.2213, 0.0764, 0.7408], ["O", 0.8512, 0.5245, 0.7018], ["O", 0.5118, 0.1938, 0.8621], ["N", 0.141, 0.7436, 0.9132], ["O", 0.6579, 0.1921, 0.7025], ["O", 0.0119, 0.9813, 0.9049], ["O", 0.8195, 0.2143, 0.961], ["N", 0.338, 0.1667, 0.641], ["Si", 0.4671, 0.225, 0.8304], ["O", 0.1656, 0.8267, 0.6412], ["N", 0.2802, 0.5841, 0.7522], ["Hf", 0.2004, 0.1168, 0.9296], ["O", 0.5087, 0.8409, 0.8089], ["O", 0.1748, 0.0147, 0.7942], ["N", 0.3132, 0.0435, 0.9038], ["N", 0.686, 0.1958, 0.7621], ["Hf", 0.1562, 0.4112, 0.9229], ["Hf", 0.6078, 0.0574, 0.7987], ["N", 0.3454, 0.4895, 0.6949], ["N", 0.1714, 0.6695, 0.6972], ["Si", 0.4899, 0.1777, 0.8977], ["Hf", 0.8059, 0.8143, 0.6674], ["Hf", 0.9754, 0.1805, 0.6669], ["O", 0.469, 0.3079, 0.6918], ["O", 0.9654, 0.0896, 0.776], ["Hf", 0.1542, 0.4737, 0.7076], ["O", 0.0333, 0.0922, 0.847], ["O", 0.1631, 0.3783, 0.7971], ["Si", 0.7995, 0.2798, 0.9284], ["O", 0.0015, 0.9993, 0.9604], ["Hf", 0.8709, 0.6948, 0.7275], ["O", 0.4982, 0.3265, 0.9093], ["Hf", 0.239, 0.8759, 0.8249], ["O", 0.3046, 0.6724, 0.9618], ["Hf", 0.3567, 0.6333, 0.8016], ["O", 0.0029, 0.4255, 0.7501], ["O", 0.7765, 0.8447, 0.805], ["Si", 0.2709, 0.78, 0.9405], ["Hf", 0.135, 0.1746, 0.8113], ["O", 0.6101, 0.3588, 0.8158], ["Si", 0.3227, 0.0773, 0.7723], ["O", 0.2758, 0.5851, 0.8984], ["Hf", 0.3427, 0.3004, 0.7265], ["O", 0.8434, 0.6722, 0.9669], ["O", 0.6775, 0.8378, 0.6389], ["Hf", 0.8013, 0.3602, 0.7343], ["O", 0.2291, 0.7427, 0.7923], ["O", 0.3395, 0.6821, 0.6395], ["O", 0.5042, 0.5091, 0.9644], ["O", 0.4229, 0.2561, 0.7667], ["Hf", 0.3444, 0.3525, 0.6613], ["O", 0.7028, 0.9602, 0.9189], ["O", 0.7307, 0.0753, 0.8314], ["O", 0.5374, 0.0009, 0.9651], ["Si", 0.8136, 0.9321, 0.7752], ["Hf", 0.9509, 0.6332, 0.9349], ["O", 0.8683, 0.0172, 0.6959], ["Hf", 0.9819, 0.6371, 0.6674], ["O", 0.0065, 0.5272, 0.9637], ["O", 0.9498, 0.3134, 0.9124], ["O", 0.3334, 0.2575, 0.8275], ["O", 0.6607, 0.3217, 0.6382], ["Hf", 0.5263, 0.1826, 0.6667], ["N", 0.1633, 0.1727, 0.6898], ["Si", 0.2187, 0.8764, 0.886], ["O", 0.7551, 0.5076, 0.7553], ["Hf", 0.235, 0.7552, 0.7444], ["O", 0.213, 0.2792, 0.9082], ["N", 0.4211, 0.0718, 0.8081], ["N", 0.8413, 0.6757, 0.642], ["O", 0.6863, 0.821, 0.9653], ["Si", 0.5782, 0.9931, 0.9306], ["Hf", 0.5816, 0.4593, 0.7822], ["O", 0.1591, 0.323, 0.6387], ["O", 0.3856, 0.9768, 0.7532], ["O", 0.4948, 0.9997, 0.6409], ["Hf", 0.6248, 0.4731, 0.937], ["O", 0.3266, 0.1712, 0.9647], ["Hf", 0.3518, 0.8131, 0.6721], ["O", 0.6766, 0.9462, 0.7618], ["O", 0.862, 0.8631, 0.7482], ["O", 0.9999, 0.5076, 0.6387], ["N", 0.6268, 0.1571, 0.9146], ["O", 0.4977, 0.4997, 0.6371], ["Si", 0.1401, 0.4091, 0.7633], ["O", 0.5209, 0.7534, 0.8678], ["O", 0.8043, 0.4368, 0.9209], ["O", 0.164, 0.3435, 0.9635], ["Hf", 0.8162, 0.8696, 0.9312], ["O", 0.5093, 0.5782, 0.7994], ["N", 0.1056, 0.8858, 0.8589], ["Si", 0.9967, 0.9527, 0.8686], ["O", 0.3439, 0.9958, 0.6871], ["O", 0.9972, 0.0012, 0.6405], ["Hf", 0.5817, 0.0289, 0.7315], ["O", 0.4954, 0.4933, 0.7438], ["O", 0.049, 0.7388, 0.748], ["Hf", 0.0291, 0.0676, 0.7285], ["O", 0.8346, 0.1618, 0.6374], ["N", 0.3123, 0.8272, 0.8622], ["O", 0.6877, 0.6962, 0.7025], ["N", 0.4733, 0.8302, 0.7095], ["O", 0.9656, 0.3257, 0.6922], ["N", 0.9928, 0.8344, 0.6922], ["Hf", 0.6824, 0.874, 0.8416], ["O", 0.1928, 0.8421, 0.9643], ["O", 0.6536, 0.3507, 0.9662], ["N", 0.1479, 0.2941, 0.739]]}, "structure_after_r2scan": {"lattice_angstrom": [[9.228, 5.328, 0.0], [-9.228, 5.328, 0.0], [0.0, 0.0, 45.452]], "sites_fractional": [["Si", 0.9999, 0.4969, 0.6026], ["Si", 0.1668, 0.8276, 0.6033], ["Si", 0.9996, 0.9962, 0.6027], ["Si", 0.1659, 0.3304, 0.602], ["Si", 0.3346, 0.6652, 0.6036], ["Si", 0.3364, 0.1639, 0.6034], ["Si", 0.5018, 0.4987, 0.602], ["Si", 0.6677, 0.8305, 0.6032], ["Si", 0.5011, 0.9964, 0.6039], ["Si", 0.6674, 0.3307, 0.6027], ["Si", 0.8328, 0.6624, 0.6043], ["Si", 0.832, 0.1627, 0.6019], ["C", 0.1676, 0.6638, 0.5893], ["C", 0.3336, 0.9956, 0.5899], ["C", 0.1674, 0.1635, 0.5896], ["C", 0.3328, 0.4981, 0.5894], ["C", 0.5014, 0.8315, 0.5898], ["C", 0.5009, 0.3311, 0.5888], ["C", 0.668, 0.6649, 0.5892], ["C", 0.8343, 0.9969, 0.5889], ["C", 0.6656, 0.163, 0.5892], ["C", 0.8333, 0.4974, 0.5893], ["C", 0.0012, 0.8305, 0.5899], ["C", 0.9999, 0.3308, 0.589], ["Si", 0.1669, 0.6664, 0.5477], ["Si", 0.3333, 0.999, 0.5479], ["Si", 0.1668, 0.1659, 0.5477], ["Si", 0.333, 0.4999, 0.5477], ["Si", 0.5003, 0.8332, 0.5479], ["Si", 0.5002, 0.3328, 0.5476], ["Si", 0.6672, 0.6663, 0.5477], ["Si", 0.8335, 0.9991, 0.5475], ["Si", 0.666, 0.1657, 0.5476], ["Si", 0.833, 0.4997, 0.5478], ["Si", 0.0002, 0.8327, 0.5479], ["Si", 0.0, 0.3331, 0.5475], ["C", 0.1667, 0.5, 0.5338], ["C", 0.3333, 0.8333, 0.5338], ["C", 0.1667, 1.0, 0.5338], ["C", 0.3333, 0.3333, 0.5338], ["C", 0.5, 0.6667, 0.5338], ["C", 0.5, 0.1667, 0.5338], ["C", 0.6667, 0.5, 0.5338], ["C", 0.8333, 0.8333, 0.5338], ["C", 0.6667, 1.0, 0.5338], ["C", 0.8333, 0.3333, 0.5338], ["C", 0.0, 0.6667, 0.5338], ["C", 0.0, 0.1667, 0.5338], ["Si", 0.1667, 0.5, 0.4921], ["Si", 0.3333, 0.8333, 0.4921], ["Si", 0.1667, 1.0, 0.4921], ["Si", 0.3333, 0.3333, 0.4921], ["Si", 0.5, 0.6667, 0.4921], ["Si", 0.5, 0.1667, 0.4921], ["Si", 0.6667, 0.5, 0.4921], ["Si", 0.8333, 0.8333, 0.4921], ["Si", 0.6667, 1.0, 0.4921], ["Si", 0.8333, 0.3333, 0.4921], ["Si", 0.0, 0.6667, 0.4921], ["Si", 0.0, 0.1667, 0.4921], ["C", 0.1667, 0.6667, 0.4783], ["C", 0.3333, 0.0, 0.4783], ["C", 0.1667, 0.1667, 0.4783], ["C", 0.3333, 0.5, 0.4783], ["C", 0.5, 0.8333, 0.4783], ["C", 0.5, 0.3333, 0.4783], ["C", 0.6667, 0.6667, 0.4783], ["C", 0.8333, 0.0, 0.4783], ["C", 0.6667, 0.1667, 0.4783], ["C", 0.8333, 0.5, 0.4783], ["C", 0.0, 0.8333, 0.4783], ["C", 0.0, 0.3333, 0.4783], ["Si", 0.1667, 0.6667, 0.4367], ["Si", 0.3333, 0.0, 0.4367], ["Si", 0.1667, 0.1667, 0.4367], ["Si", 0.3333, 0.5, 0.4367], ["Si", 0.5, 0.8333, 0.4367], ["Si", 0.5, 0.3333, 0.4367], ["Si", 0.6667, 0.6667, 0.4367], ["Si", 0.8333, 0.0, 0.4367], ["Si", 0.6667, 0.1667, 0.4367], ["Si", 0.8333, 0.5, 0.4367], ["Si", 0.0, 0.8333, 0.4367], ["Si", 0.0, 0.3333, 0.4367], ["C", 1.0, 0.5, 0.423], ["C", 0.1667, 0.8333, 0.423], ["C", 0.0, 0.0, 0.423], ["C", 0.1667, 0.3333, 0.423], ["C", 0.3333, 0.6667, 0.423], ["C", 0.3333, 0.1667, 0.423], ["C", 0.5, 0.5, 0.423], ["C", 0.6667, 0.8333, 0.423], ["C", 0.5, 1.0, 0.423], ["C", 0.6667, 0.3333, 0.423], ["C", 0.8333, 0.6667, 0.423], ["C", 0.8333, 0.1667, 0.423], ["Si", 1.0, 0.5, 0.3813], ["Si", 0.1667, 0.8333, 0.3813], ["Si", 0.0, 0.0, 0.3813], ["Si", 0.1667, 0.3333, 0.3813], ["Si", 0.3333, 0.6667, 0.3813], ["Si", 0.3333, 0.1667, 0.3813], ["Si", 0.5, 0.5, 0.3813], ["Si", 0.6667, 0.8333, 0.3813], ["Si", 0.5, 1.0, 0.3813], ["Si", 0.6667, 0.3333, 0.3813], ["Si", 0.8333, 0.6667, 0.3813], ["Si", 0.8333, 0.1667, 0.3813], ["C", 0.1667, 0.6667, 0.3675], ["C", 0.3333, 0.0, 0.3675], ["C", 0.1667, 0.1667, 0.3675], ["C", 0.3333, 0.5, 0.3675], ["C", 0.5, 0.8333, 0.3675], ["C", 0.5, 0.3333, 0.3675], ["C", 0.6667, 0.6667, 0.3675], ["C", 0.8333, 0.0, 0.3675], ["C", 0.6667, 0.1667, 0.3675], ["C", 0.8333, 0.5, 0.3675], ["C", 0.0, 0.8333, 0.3675], ["C", 0.0, 0.3333, 0.3675], ["H", 0.1667, 0.6667, 0.3439], ["H", 0.3333, 0.0, 0.3439], ["H", 0.1667, 0.1667, 0.3439], ["H", 0.3333, 0.5, 0.3439], ["H", 0.5, 0.8333, 0.3439], ["H", 0.5, 0.3333, 0.3439], ["H", 0.6667, 0.6667, 0.3439], ["H", 0.8333, 0.0, 0.3439], ["H", 0.6667, 0.1667, 0.3439], ["H", 0.8333, 0.5, 0.3439], ["H", 0.0, 0.8333, 0.3439], ["H", 0.0, 0.3333, 0.3439], ["Si", 0.9982, 0.5052, 0.0001], ["Si", 0.1732, 0.838, 0.0007], ["Si", 0.9983, 0.0019, 0.9981], ["Si", 0.1644, 0.3366, 0.999], ["Si", 0.3273, 0.6669, 0.9997], ["Si", 0.3312, 0.1684, 0.9995], ["Si", 0.4983, 0.5016, 0.0001], ["Si", 0.6652, 0.8301, 0.0012], ["Si", 0.5068, 0.0009, 0.0002], ["Si", 0.6609, 0.3363, 0.0015], ["Si", 0.836, 0.671, 0.002], ["Si", 0.8288, 0.1778, 0.997], ["C", 0.1648, 0.669, 0.0145], ["C", 0.3386, 0.0042, 0.0132], ["C", 0.1634, 0.1681, 0.0127], ["C", 0.3314, 0.5025, 0.0129], ["C", 0.4976, 0.8306, 0.0139], ["C", 0.4946, 0.3343, 0.0145], ["C", 0.6669, 0.6658, 0.015], ["C", 0.8323, 0.0065, 0.0113], ["C", 0.6659, 0.1708, 0.0139], ["C", 0.8318, 0.5018, 0.0144], ["C", 0.0045, 0.8395, 0.0134], ["C", 0.9979, 0.3369, 0.0126], ["Si", 0.1662, 0.6668, 0.0556], ["Si", 0.3348, 0.001, 0.0551], ["Si", 0.1656, 0.1667, 0.0547], ["Si", 0.333, 0.5005, 0.0549], ["Si", 0.499, 0.8321, 0.0554], ["Si", 0.4986, 0.3332, 0.0555], ["Si", 0.6663, 0.6657, 0.0558], ["Si", 0.8338, 0.0023, 0.0543], ["Si", 0.6668, 0.1672, 0.0553], ["Si", 0.8331, 0.5001, 0.0556], ["Si", 0.0013, 0.835, 0.0553], ["Si", 0.999, 0.3334, 0.0547], ["C", 0.1667, 0.5, 0.0691], ["C", 0.3333, 0.8333, 0.0691], ["C", 0.1667, 1.0, 0.0691], ["C", 0.3333, 0.3333, 0.0691], ["C", 0.5, 0.6667, 0.0691], ["C", 0.5, 0.1667, 0.0691], ["C", 0.6667, 0.5, 0.0691], ["C", 0.8333, 0.8333, 0.0691], ["C", 0.6667, 1.0, 0.0691], ["C", 0.8333, 0.3333, 0.0691], ["C", 0.0, 0.6667, 0.0691], ["C", 0.0, 0.1667, 0.0691], ["Si", 0.1667, 0.5, 0.1108], ["Si", 0.3333, 0.8333, 0.1108], ["Si", 0.1667, 1.0, 0.1108], ["Si", 0.3333, 0.3333, 0.1108], ["Si", 0.5, 0.6667, 0.1108], ["Si", 0.5, 0.1667, 0.1108], ["Si", 0.6667, 0.5, 0.1108], ["Si", 0.8333, 0.8333, 0.1108], ["Si", 0.6667, 1.0, 0.1108], ["Si", 0.8333, 0.3333, 0.1108], ["Si", 0.0, 0.6667, 0.1108], ["Si", 0.0, 0.1667, 0.1108], ["C", 0.1667, 0.6667, 0.1247], ["C", 0.3333, 0.0, 0.1247], ["C", 0.1667, 0.1667, 0.1247], ["C", 0.3333, 0.5, 0.1247], ["C", 0.5, 0.8333, 0.1247], ["C", 0.5, 0.3333, 0.1247], ["C", 0.6667, 0.6667, 0.1247], ["C", 0.8333, 0.0, 0.1247], ["C", 0.6667, 0.1667, 0.1247], ["C", 0.8333, 0.5, 0.1247], ["C", 0.0, 0.8333, 0.1247], ["C", 0.0, 0.3333, 0.1247], ["Si", 0.1667, 0.6667, 0.1662], ["Si", 0.3333, 0.0, 0.1662], ["Si", 0.1667, 0.1667, 0.1662], ["Si", 0.3333, 0.5, 0.1662], ["Si", 0.5, 0.8333, 0.1662], ["Si", 0.5, 0.3333, 0.1662], ["Si", 0.6667, 0.6667, 0.1662], ["Si", 0.8333, 0.0, 0.1662], ["Si", 0.6667, 0.1667, 0.1662], ["Si", 0.8333, 0.5, 0.1662], ["Si", 0.0, 0.8333, 0.1662], ["Si", 0.0, 0.3333, 0.1662], ["C", 1.0, 0.5, 0.1799], ["C", 0.1667, 0.8333, 0.1799], ["C", 0.0, 0.0, 0.1799], ["C", 0.1667, 0.3333, 0.1799], ["C", 0.3333, 0.6667, 0.1799], ["C", 0.3333, 0.1667, 0.1799], ["C", 0.5, 0.5, 0.1799], ["C", 0.6667, 0.8333, 0.1799], ["C", 0.5, 1.0, 0.1799], ["C", 0.6667, 0.3333, 0.1799], ["C", 0.8333, 0.6667, 0.1799], ["C", 0.8333, 0.1667, 0.1799], ["Si", 1.0, 0.5, 0.2216], ["Si", 0.1667, 0.8333, 0.2216], ["Si", 0.0, 0.0, 0.2216], ["Si", 0.1667, 0.3333, 0.2216], ["Si", 0.3333, 0.6667, 0.2216], ["Si", 0.3333, 0.1667, 0.2216], ["Si", 0.5, 0.5, 0.2216], ["Si", 0.6667, 0.8333, 0.2216], ["Si", 0.5, 1.0, 0.2216], ["Si", 0.6667, 0.3333, 0.2216], ["Si", 0.8333, 0.6667, 0.2216], ["Si", 0.8333, 0.1667, 0.2216], ["C", 0.1667, 0.6667, 0.2355], ["C", 0.3333, 0.0, 0.2355], ["C", 0.1667, 0.1667, 0.2355], ["C", 0.3333, 0.5, 0.2355], ["C", 0.5, 0.8333, 0.2355], ["C", 0.5, 0.3333, 0.2355], ["C", 0.6667, 0.6667, 0.2355], ["C", 0.8333, 0.0, 0.2355], ["C", 0.6667, 0.1667, 0.2355], ["C", 0.8333, 0.5, 0.2355], ["C", 0.0, 0.8333, 0.2355], ["C", 0.0, 0.3333, 0.2355], ["H", 0.1667, 0.6667, 0.259], ["H", 0.3333, 0.0, 0.259], ["H", 0.1667, 0.1667, 0.259], ["H", 0.3333, 0.5, 0.259], ["H", 0.5, 0.8333, 0.259], ["H", 0.5, 0.3333, 0.259], ["H", 0.6667, 0.6667, 0.259], ["H", 0.8333, 0.0, 0.259], ["H", 0.6667, 0.1667, 0.259], ["H", 0.8333, 0.5, 0.259], ["H", 0.0, 0.8333, 0.259], ["H", 0.0, 0.3333, 0.259], ["O", 0.7522, 0.6431, 0.9172], ["Si", 0.3357, 0.6575, 0.8698], ["Hf", 0.1726, 0.9898, 0.6691], ["O", 0.2471, 0.5502, 0.842], ["Hf", 0.5003, 0.6422, 0.7194], ["O", 0.8134, 0.7989, 0.8577], ["O", 0.4117, 0.8437, 0.9218], ["O", 0.2301, 0.0715, 0.7418], ["O", 0.8526, 0.5094, 0.7018], ["O", 0.5108, 0.1723, 0.8617], ["N", 0.1326, 0.7201, 0.9141], ["O", 0.6529, 0.1804, 0.7039], ["O", 0.9878, 0.9328, 0.9035], ["O", 0.8157, 0.2055, 0.9609], ["N", 0.341, 0.1619, 0.6415], ["Si", 0.4674, 0.211, 0.8304], ["O", 0.1653, 0.8192, 0.6409], ["N", 0.2546, 0.5592, 0.7535], ["Hf", 0.1844, 0.0799, 0.9295], ["O", 0.4755, 0.8032, 0.8068], ["O", 0.1808, 0.9974, 0.7947], ["N", 0.3038, 0.0163, 0.9034], ["N", 0.6811, 0.1681, 0.763], ["Hf", 0.1421, 0.3811, 0.9218], ["Hf", 0.6054, 0.0166, 0.7986], ["N", 0.3445, 0.4754, 0.6974], ["N", 0.1729, 0.6633, 0.6982], ["Si", 0.4788, 0.1518, 0.8971], ["Hf", 0.8059, 0.8072, 0.6671], ["Hf", 0.978, 0.1726, 0.666], ["O", 0.4695, 0.2996, 0.6936], ["O", 0.9515, 0.046, 0.7802], ["Hf", 0.1538, 0.4671, 0.7085], ["O", 0.0262, 0.0587, 0.848], ["O", 0.1487, 0.3507, 0.7973], ["Si", 0.7886, 0.2602, 0.9277], ["O", 0.9945, 0.9892, 0.9605], ["Hf", 0.8646, 0.6755, 0.7269], ["O", 0.4802, 0.2981, 0.9082], ["Hf", 0.245, 0.8595, 0.8254], ["O", 0.3005, 0.6652, 0.9634], ["Hf", 0.3209, 0.5929, 0.8027], ["O", 0.9819, 0.3932, 0.7511], ["O", 0.7443, 0.7514, 0.7937], ["Si", 0.2636, 0.7653, 0.9413], ["Hf", 0.1249, 0.1438, 0.8124], ["O", 0.6042, 0.3586, 0.8175], ["Si", 0.3324, 0.0719, 0.7735], ["O", 0.2704, 0.5591, 0.8993], ["Hf", 0.3449, 0.2938, 0.7289], ["O", 0.8508, 0.6833, 0.9658], ["O", 0.6783, 0.8323, 0.6391], ["Hf", 0.7855, 0.3408, 0.7363], ["O", 0.2072, 0.7163, 0.7937], ["O", 0.3386, 0.675, 0.6396], ["O", 0.4995, 0.4982, 0.9641], ["O", 0.4307, 0.2541, 0.7683], ["Hf", 0.3456, 0.345, 0.6626], ["O", 0.6975, 0.9394, 0.9196], ["O", 0.7308, 0.991, 0.8254], ["O", 0.5341, 0.99, 0.9653], ["Si", 0.8036, 0.8935, 0.773], ["Hf", 0.9351, 0.6131, 0.9338], ["O", 0.87, 0.0076, 0.6946], ["Hf", 0.9798, 0.6264, 0.6673], ["O", 0.9976, 0.523, 0.9639], ["O", 0.9371, 0.2924, 0.9111], ["O", 0.3247, 0.23, 0.8289], ["O", 0.6602, 0.3181, 0.6387], ["Hf", 0.5275, 0.1766, 0.6669], ["N", 0.1659, 0.1604, 0.6898], ["Si", 0.2123, 0.8482, 0.8861], ["O", 0.7431, 0.4913, 0.7556], ["Hf", 0.2211, 0.7389, 0.7468], ["O", 0.1877, 0.2383, 0.9088], ["N", 0.431, 0.0618, 0.8079], ["N", 0.8426, 0.6693, 0.642], ["O", 0.672, 0.8094, 0.9664], ["Si", 0.5716, 0.9722, 0.9309], ["Hf", 0.5888, 0.4748, 0.786], ["O", 0.1636, 0.3186, 0.6391], ["O", 0.3819, 0.9582, 0.7544], ["O", 0.4965, 0.996, 0.6409], ["Hf", 0.6039, 0.4461, 0.9356], ["O", 0.317, 0.1617, 0.9637], ["Hf", 0.3532, 0.8046, 0.6724], ["O", 0.6657, 0.9141, 0.7616], ["O", 0.8604, 0.8533, 0.7431], ["O", 0.0017, 0.5018, 0.6384], ["N", 0.6168, 0.135, 0.9147], ["O", 0.494, 0.4929, 0.6377], ["Si", 0.1199, 0.3788, 0.7634], ["O", 0.5065, 0.7097, 0.8661], ["O", 0.7913, 0.4157, 0.9201], ["O", 0.1584, 0.3421, 0.9634], ["Hf", 0.804, 0.8433, 0.9339], ["O", 0.4928, 0.5634, 0.8102], ["N", 0.102, 0.855, 0.8585], ["Si", 0.9804, 0.9088, 0.8667], ["O", 0.3468, 0.9874, 0.6873], ["O", 0.9984, 0.9942, 0.6404], ["Hf", 0.5748, 0.0116, 0.7313], ["O", 0.4844, 0.4947, 0.7496], ["O", 0.0371, 0.723, 0.7498], ["Hf", 0.0329, 0.051, 0.7267], ["O", 0.8354, 0.1577, 0.6376], ["N", 0.3123, 0.8043, 0.8631], ["O", 0.6837, 0.6752, 0.7011], ["N", 0.4787, 0.8171, 0.7082], ["O", 0.9742, 0.3187, 0.6911], ["N", 0.9937, 0.822, 0.6922], ["Hf", 0.6482, 0.7777, 0.8342], ["O", 0.1958, 0.8415, 0.9641], ["O", 0.6509, 0.3444, 0.9661], ["N", 0.1385, 0.2709, 0.7395]]}, "definitions": "The barrier for holes is the channel's valence edge less the insulator's, and that for electrons is the insulator's conduction edge less the channel's. By our own rule, the glass's valence edge passes over one filled level for every 20 anions, which in oxides usually puts it 0.2 to 0.7 eV under the highest, and with nitrogen can put it further. Its conduction edge passes over up to as many empty levels that are spread over fewer than ten atoms.", "run_times": ["r²SCAN and HSE06 on the channel's crystal (8 atoms): 8 s on 16 vCPUs (Intel Xeon).", "melt, quench and vibrations of the glass with PET-MAD, 6 runs (104 atoms): 2,120 to 2,513 s each on 4 vCPUs (AMD EPYC).", "r²SCAN relaxation of the glass in the DFT code, 6 runs (104 atoms): 270 to 1,382 s each on 16 vCPUs (Intel Xeon).", "levels of the glass in the DFT code, once with HSE06 and twice with dielectric-dependent PBE0, 6 runs (104 atoms): 652 to 1,276 s each on 16 vCPUs (Intel Xeon).", "melt and quench of the insulator on the channel with PET-MAD, 10 runs (283 atoms): 1,268 to 1,896 s each on 16 vCPUs (AMD EPYC).", "r²SCAN relaxation of the stack in the DFT code, 10 runs (379 atoms): 259 to 612 s each on 16 vCPUs (Intel Xeon)."]}